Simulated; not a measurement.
{"formula": "HgGa2Se2", "space_group": "R-3m", "property": "Seebeck coefficient against doping and temperature", "of": {"carriers": "electrons"}, "method": {"name": "Boltzmann equation at a constant relaxation time, on r²SCAN's bands with spin–orbit coupling and without rVV10", "program": "The DFT code and BoltzTraP2 26.3.1", "known_error": "In our only tests with gaps over 1 eV in r²SCAN, on three oxides and TiCoSb, whose gaps reach 2.2 eV, it fell short of all 14 measured coefficients, typically by a third. Our checks add no k-points between the lines that a note describes, so a value can occasionally be off by several times what they show, above all where many bands cross near an edge, as in a supercell."}, "notes": ["Each mass is that of one parabolic band with as many electrons and the same conductivity or Seebeck coefficient.", "The values without an axis are for grains of all orientations side by side.", "While one sign of carrier conducts, the coefficient depends on how the relaxation time changes with energy, and not on its length. The second set of values has scattering in proportion to the density of states, which in doped crystals missed measurements by more, nearly always falling short, and sometimes had the wrong sign.", "Doping only moves the Fermi level in the static crystal's bands, which is crude at 10²¹ per cm³. Phonon drag and polarons are left out, and whether the crystal can be so doped or so heated isn't calculated.", "The remaining notes are on the crystal's structure and ground state.", "The gap in r²SCAN+rVV10 is typically 20 to 30% too narrow, by our tests."], "values": {"net_doping_per_cm3": [1e+18, 1e+19, 1e+20, 1e+21], "seebeck_coefficient_microvolt_per_K": {"300 K": [-462, -269, -108, -38], "600 K": [-563, -366, -184, -74], "900 K": [-628, -430, -242, -106]}, "seebeck_coefficient_with_scattering_by_density_of_states_microvolt_per_K": {"300 K": [-407, -216, -68, -11], "600 K": [-500, -304, -127, -23], "900 K": [-555, -358, -171, -41]}, "seebeck_coefficient_by_axis_microvolt_per_K": {"a": {"300 K": [-460, -267, -106, -37], "600 K": [-560, -363, -181, -73], "900 K": [-625, -428, -239, -107]}, "c": {"300 K": [-466, -273, -111, -39], "600 K": [-569, -372, -189, -74], "900 K": [-633, -436, -247, -104]}}, "conductivity_over_relaxation_time_1e18_per_ohm_m_s": {"300 K": [0.097, 0.97, 9.3, 76], "600 K": [0.092, 0.91, 8.9, 76], "900 K": [0.087, 0.86, 8.5, 74]}, "conductivity_over_relaxation_time_by_axis_1e18_per_ohm_m_s": {"a": {"300 K": [0.1, 1.0, 9.4, 74], "600 K": [0.093, 0.93, 8.9, 73], "900 K": [0.087, 0.87, 8.4, 72]}, "c": {"300 K": [0.091, 0.9, 8.9, 81], "600 K": [0.089, 0.89, 8.8, 80], "900 K": [0.086, 0.86, 8.5, 78]}}, "undoped_seebeck_coefficient_microvolt_per_K": {"600 K": -193, "900 K": -167}, "undoped_seebeck_coefficient_with_scattering_by_density_of_states_microvolt_per_K": {"600 K": -247, "900 K": -160}, "undoped_seebeck_coefficient_by_axis_microvolt_per_K": {"a": {"600 K": -1050, "900 K": -721}, "c": {"600 K": 478, "900 K": 287}}, "undoped_conductivity_over_relaxation_time_1e18_per_ohm_m_s": {"600 K": 1e-05, "900 K": 0.0018}, "undoped_conductivity_over_relaxation_time_by_axis_1e18_per_ohm_m_s": {"a": {"600 K": 6.9e-06, "900 K": 0.0012}, "c": {"600 K": 1.8e-05, "900 K": 0.003}}, "undoped_carriers_of_each_sign_per_cm3": {"600 K": 65000000000000.0, "900 K": 1.2e+16}, "fermi_level_above_the_conduction_band_bottom_eV": {"300 K": [-0.07, -0.01, 0.09, 0.36], "600 K": [-0.2, -0.08, 0.06, 0.35], "900 K": [-0.36, -0.18, 0.02, 0.33]}, "conductivity_mass_in_electron_masses": {"300 K": [0.29, 0.29, 0.3, 0.37], "600 K": [0.31, 0.31, 0.32, 0.37], "900 K": [0.33, 0.33, 0.33, 0.38]}, "seebeck_mass_in_electron_masses": {"300 K": [0.78, 0.79, 0.85, 1.3], "600 K": [0.86, 0.86, 0.9, 1.3], "900 K": [0.95, 0.95, 0.98, 1.3]}, "highest_power_factor_over_relaxation_time_1e10_W_per_m_K2_s": {"300 K": 11, "600 K": 41, "900 K": 83}, "doping_at_that_power_factor_per_cm3": {"300 K": 1e+21, "600 K": 1e+21, "900 K": 1e+21}, "seebeck_coefficient_at_that_power_factor_microvolt_per_K": {"300 K": -38, "600 K": -74, "900 K": -106}, "with_a_coefficient_of_at_least_100_microvolt_per_K": {"highest_power_factor_over_relaxation_time_1e10_W_per_m_K2_s": {"300 K": 11, "600 K": 35}, "doping_at_that_power_factor_per_cm3": {"300 K": 8e+19, "600 K": 4e+20}, "seebeck_coefficient_at_that_power_factor_microvolt_per_K": {"300 K": -118, "600 K": -100}}, "gap_of_these_bands_eV": 1.42}, "structure": {"cell": {"a": 3.74, "c": 32.624}, "sites": [["Hg", "3a", 0, 0, 0], ["Ga", "6c", 0, 0, 0.4628], ["Se", "6c", 0, 0, 0.2396]], "relaxed_in": "r²SCAN+rVV10", "starting_structure": "a calculated one from the Alexandria database"}, "ground_state": {"method": "r²SCAN+rVV10", "program": "dft", "energy_above_hull_meV_per_atom": 49, "magnetic_order": "none"}, "notes_on_the_results": {"notes": ["The bands have a gap of 1.42 eV, against a gap of 1.50 eV without spin–orbit coupling.", "Within 0.3 eV of their bottom, the conduction bands have minima at the zone-boundary point k = (0, 0.5, 1) (2 valleys), at the zone-boundary point k = (0, 0.5, 1) (one valley), at Γ (one valley, 0.07 eV higher), at the zone-boundary point k = (0, 0.5, 1) (2 valleys, 0.27 eV higher) and further off at other points. Here k is in the reciprocal axes of the conventional cell. Valleys with a barrier of under 15 meV between them count as one. Where two bands cross, the interpolation can make the crossing look like a valley.", "The sums count the calculated bands' states within 1.2 eV of the band edges, with BoltzTraP2's limit on the Fermi function's argument (fd._FD_XMAX) set to 60. For the second set, our script finds the mean squared velocity at each energy in bins of 0.005 meV, on up to eight randomly shifted k-meshes.", "BoltzTraP2 interpolated the bands from 1,688 k-points that symmetry leaves distinct, and misses further points near the edges by about 1 meV. The crystal's lattice planes lie up to 10.9 Å apart, so each k-point near a band edge was put on a line of 12 across the zone, at right angles to those planes. As a check, the sums were repeated with lines of half as many, and with a Fourier series that is smoother from one line to the next, each time with other random shifts. That changes the given tables of Seebeck coefficients and conductivities by 4% or less, with a coefficient's size taken as at least 86 μV/K and at most 500.", "The undoped values hang on the gap, and the coefficient above all on the assumption that electrons and holes have the same relaxation time. At 600 and 900 K they hold only for a perfect crystal, since a real one's defects can outnumber so few carriers. At 300 K so few carriers cross the gap that they aren't given.", "The highest power factor is sought among the dopings of 10¹⁷ to 10²¹ per cm³ that give the coefficient the carriers' own sign, and leave the Fermi level within 0.5 eV of the gap. At 300, 600 and 900 K it is still rising at one of those limits. At 300 and 600 K its coefficient is under 100 μV/K in size, so the carriers' own conduction of heat would leave a poor thermoelectric.", "The remaining notes are on the crystal's structure and ground state.", "The crystal's relaxation began in space group C2/m with 5 atoms in the primitive cell, and ended within 0.03 Å of the higher symmetry of space group R-3m."]}, "run_times": {"this_property": ["r²SCAN single point, 2 runs (5 atoms): 7 s (72 k-points) and 13 s (300 k-points) on 4 vCPUs (AMD EPYC).", "r²SCAN single point with band energies, 2 runs (5 atoms, 72 k-points): 8 s (bands at 26 k-points) and 15 s (bands at 146 k-points) on 4 vCPUs (AMD EPYC).", "r²SCAN+SOC single point with band energies, 3 runs (5 atoms, 72 k-points): from 12 s (bands at 86 k-points) to 27 s (bands at 255 k-points) on 16 vCPUs (AMD EPYC), summing to 58 s.", "r²SCAN+SOC single point with band energies, 5 runs (5 atoms, 72 k-points, bands at 225 k-points): 78 s to 2.9 min each on 4 vCPUs (Intel Xeon), summing to 11 min.", "BoltzTraP2, band interpolation and Boltzmann transport, 3 runs (5 atoms, 5 bands): from 13 s to 32 s (both of those: 1,688 irreducible k-points) on 4 vCPUs (AMD EPYC), summing to 67 s.", "BoltzTraP2, band interpolation and search for valleys (5 atoms, 5 bands, 569 irreducible k-points): 7 s on 4 vCPUs (AMD EPYC).", "Together these used 66 vCPU-minutes."]}}